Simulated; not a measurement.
{"formula": "Rb2ReOCl5", "space_group": "I4mm", "property": "relaxed structure and formation energy", "method": {"name": "r²SCAN+rVV10", "program": "dft"}, "notes": ["A learned potential took the relaxation's first steps, and DFT finished it. No distortion of lower symmetry was looked for, except any that an order of spins or orbitals brings, so the crystal may be unstable against one.", "The values with spin–orbit coupling rest on a further run, with no atom moved. All the others leave it out.", "The hull is built from a list of measured and predicted phases of these elements, in the same method. Most of those were relaxed by a learned potential and then loosely by DFT, which in a few left the potential's cell as it was.", "In our tests the cohesive energies of 22 transition metals missed by 0.4 eV per atom on average, and a compound carries its elements' errors in proportion.", "A label such as Cl1 counts that element's sites, in the structure's order.", "The formation energy is relative to bcc Rb, hcp Re, O₂ molecules and Cl₂ molecules.", "Our list of phases has no other structure of this formula, so none was compared."], "caution": "Some of these results are doubtful; see the notes after them.", "structure": {"cell": {"a": 7.092, "c": 9.222}, "sites": [["Rb", "4b", 0, 0.5, 0], ["Re", "2a", 0, 0, 0.2268], ["O", "2a", 0, 0, 0.0449], ["Cl", "2a", 0, 0, 0.4929], ["Cl", "8c", 0.2371, 0.2371, 0.25]], "relaxed_in": "r²SCAN+rVV10", "before_relaxation": {"source": "a calculated one from the Alexandria database", "space_group": "I4mm", "cell": {"a": 7.394, "c": 9.55}, "sites": [["Rb", "4b", 0, 0.5, 0], ["Re", "2a", 0, 0, 0.23], ["O", "2a", 0, 0, 0.0513], ["Cl", "2a", 0, 0, 0.4875], ["Cl", "8c", 0.2294, 0.2294, 0.2507]]}}, "values": {"formation_energy_eV_per_atom": -1.693, "energy_above_hull_meV_per_atom": 49, "cohesive_energy_eV_per_atom": 3.81, "band_gap_eV": 0.9, "gap_is_direct": true, "least_direct_gap_eV": 0.9, "density_g_per_cm3": 3.94, "volume_Å3_per_atom": 25.77, "magnetic_order": "none", "formation_energy_with_spin_orbit_eV_per_atom": -1.691, "band_gap_with_spin_orbit_eV": 0.86, "least_direct_gap_with_spin_orbit_eV": 0.93, "dimensions_of_bonding": 3, "is_polar": true, "nearest_neighbours_Å": {"Re–O": 1.68, "Re–Cl": 2.39, "Rb–Cl": 3.41}, "neighbours": {"Rb": "10 Cl (8 at 3.41 and 2 at 3.55 Å) and 2 O at 3.57 Å [RbCl₁₀O₂ cuboctahedron]", "Re": "1 O at 1.68 Å and 5 Cl (4 at 2.39 and 1 at 2.45 Å) [ReOCl₅ octahedron, uneven bonds, angles 85 to 95°]", "O": "1 Re at 1.68 Å and 4 Rb at 3.57 Å", "Cl1": "1 Re at 2.45 Å and 4 Rb at 3.55 Å", "Cl2": "1 Re at 2.39 Å and 4 Rb at 3.41 Å"}, "lowest_mixture_of_other_formulas": [{"formula": "Rb2ReCl6", "space_group": "Fm-3m", "share_of_atoms": 0.667, "formation_energy_eV_per_atom": -1.675, "structure_is_by_analogy": true}, {"formula": "Rb2ReO3Cl3", "space_group": "Pnma", "share_of_atoms": 0.333, "formation_energy_eV_per_atom": -1.875, "structure_is_by_analogy": true}], "energy_above_that_mixture_meV_per_atom": 49}, "notes_on_the_results": {"notes": ["No moments survive from a start with parallel spins.", "The band gap is direct, at the zone-boundary point k = (0.5, 0.5, 0). Here k is in the reciprocal axes of the conventional cell.", "At its size, the gap in r²SCAN+rVV10 is typically 20 to 40% too narrow, by our tests, and can be under half the real one."], "on_the_method": {"known_error": "On compounds with a large volume per atom in our tests, it missed measured formation enthalpies by 0.06 eV per atom and volumes by 1.7% on average. Its competing phases and elements may have used any of our builds. Put on one zero, their energies agreed within 0.13 meV per atom in nine of ten, but about one magnetic run in fifty ended in another state."}}, "run_times": {"relaxation_and_ground_state": ["The learned potential PET-MAD, first guess at the structure, which DFT may not use (9 atoms): 13 s on 4 vCPUs (AMD EPYC).", "r²SCAN+rVV10 single point, 4 runs (9 atoms): from 10 s (75 k-points) to 27 s (192 k-points) on 4 vCPUs (Intel Xeon), summing to 81 s.", "r²SCAN+rVV10 relaxation (9 atoms, 75 k-points, 7 steps): 18 s on 4 vCPUs (Intel Xeon).", "r²SCAN+rVV10 single point with band energies (9 atoms, 5×5×5 k-mesh, bands at 59 k-points): 4 s on 16 vCPUs (AMD EPYC).", "r²SCAN+rVV10 single point with band energies (9 atoms, 5×5×5 k-mesh, bands at 4 k-points): 13 s on 4 vCPUs (Intel Xeon).", "r²SCAN+rVV10+SOC single point with band energies (9 atoms, 75 k-points, bands at 9 k-points): 5 s on 16 vCPUs (AMD EPYC).", "Together these used 11 vCPU-minutes."]}}